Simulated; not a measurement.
{"formula": "CdZnSi2P4", "space_group": "I-4", "property": "elastic stiffness", "method": {"name": "r²SCAN, from the stresses under strains of about 1% with the atoms relaxed, at 0 K", "program": "dft", "known_error": "In our tests of r²SCAN on semiconductors and insulators without moments, the bulk modulus was typically 6% from the measured one (167 crystals), and the shear modulus 4%, mostly too high (57)."}, "notes": ["The constants are the independent ones, in Voigt's notation, with x along a and y in the plane of a and b.", "The first three moduli are a polycrystal's, as Hill's means of Reuss's and Voigt's bounds, and they give the sound speeds and the Debye temperature. The hydrostatic bulk modulus is a single crystal's, in the limit of zero pressure. The minimum conductivity is Cahill's estimate of what vibrations alone would carry in the same solid fully disordered, at high temperature, and isn't the crystal's.", "An elastically stable crystal can still have unstable vibrations.", "The remaining notes are on the crystal's structure and ground state.", "The gap in r²SCAN is typically 20 to 30% too narrow, by our tests."], "structure": {"cell": {"a": 5.527, "c": 10.512}, "sites": [["Cd", "2a", 0, 0, 0], ["Zn", "2c", 0, 0.5, 0.25], ["Si", "2b", 0, 0, 0.5], ["Si", "2d", 0, 0.5, 0.75], ["P", "8g", 0.2183, 0.2385, 0.6304]], "relaxed_in": "r²SCAN", "starting_structure": "a calculated one from the Open Quantum Materials Database"}, "values": {"bulk_modulus_GPa": 87.7, "shear_modulus_GPa": 50.0, "young_modulus_GPa": 126, "poisson_ratio": 0.26, "elastically_stable": true, "elastic_constants_GPa": {"C11": 136, "C12": 60.3, "C13": 67.3, "C33": 128, "C44": 66.0, "C66": 63.2, "C16": 0.1}, "density_g_per_cm3": 3.7, "hydrostatic_bulk_modulus_GPa": 87.7, "bulk_modulus_bounds_GPa": [87.7, 87.7], "shear_modulus_bounds_GPa": [47.4, 52.7], "universal_anisotropy_index": 0.56, "bulk_over_shear_modulus": 1.75, "young_moduli_along_x_y_z_GPa": [94.0, 94.0, 81.8], "linear_compressibilities_along_x_y_z_per_TPa": [3.79, 3.79, 3.83], "longitudinal_sound_speed_km_per_s": 6.46, "transverse_sound_speed_km_per_s": 3.68, "mean_sound_speed_km_per_s": 4.09, "debye_temperature_K": 448, "minimum_lattice_thermal_conductivity_W_per_m_K": 1.0}, "ground_state": {"method": "r²SCAN", "program": "dft", "energy_above_hull_meV_per_atom": 14, "magnetic_order": "none"}, "run_times": {"this_property": ["r²SCAN relaxation in a fixed cell for the elastic constants, 4 runs (8 atoms, 128 k-points, 5 steps): 8 to 14 s each on 16 vCPUs (AMD EPYC), summing to 44 s.", "r²SCAN relaxation in a fixed cell for the elastic constants (8 atoms, 128 k-points, 1 step): 8 s on 4 vCPUs (AMD EPYC).", "Together these used 12 vCPU-minutes."]}}